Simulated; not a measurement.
{"formula": "TlSn2Br5", "space_group": "I4/mcm", "property": "spin–orbit splittings at the band edges", "method": {"name": "r²SCAN with spin–orbit coupling", "program": "dft", "known_error": "In our tests on 11 semiconductors with no atom heavier than tellurium, r²SCAN's split-off energies were typically 5% under the measured ones (in Carrier and Wei, arXiv:cond-mat/0403409), while its gaps are usually too narrow, and its spin splittings have had only one test against measurement (Sakano et al., arXiv:1205.3005)."}, "notes": ["The bands, and so the gap, were made self-consistent with spin–orbit coupling, with no atom moved.", "The crystal has an inversion, which with time reversal keeps every level twofold, so no band's spins are split.", "Coordinates of k are in the reciprocal axes of the conventional cell.", "The remaining notes are on the crystal's structure and ground state.", "Without spin–orbit coupling, the gap in r²SCAN+rVV10 of a halide of Tl or Pb is typically about 10% too narrow."], "structure": {"cell": {"a": 8.291, "c": 14.249}, "sites": [["Tl", "4a", 0, 0, 0.25], ["Sn", "8h", 0.1749, 0.6749, 0], ["Br", "4c", 0, 0, 0], ["Br", "16l", 0.1604, 0.6604, 0.3606]], "relaxed_in": "r²SCAN+rVV10", "starting_structure": "a calculated one from the Materials Project"}, "values": {"r²SCAN_gap_without_the_coupling_eV": 2.53, "r²SCAN_gap_with_the_coupling_eV": 2.47, "valence_top_at": "near k = (0.65, 0.21, 0.02)", "conduction_bottom_at": "zone-boundary point k = (0, 0, 1)", "valence_spin_splitting_meV": 0, "valence_spin_splitting_coefficient_α_eV_Å": 0, "conduction_spin_splitting_meV": 0, "conduction_spin_splitting_coefficient_α_eV_Å": 0}, "ground_state": {"method": "r²SCAN+rVV10", "program": "dft", "energy_above_hull_meV_per_atom": 0, "magnetic_order": "none"}, "notes_on_the_results": {"notes": ["Without the coupling, neither edge is a threefold level that lies clear of the other bands, so no split-off energy is given."]}, "run_times": {"this_property": ["r²SCAN single point, 2 runs (16 atoms): 7 s (3×3×3 k-mesh) and 11 s (75 k-points) on 4 vCPUs (AMD EPYC).", "r²SCAN single point with band energies (16 atoms, 3×3×3 k-mesh, bands at 38 k-points): 9 s on 16 vCPUs (AMD EPYC).", "r²SCAN single point with band energies (16 atoms, 3×3×3 k-mesh, bands at 20 k-points): 12 s on 4 vCPUs (AMD EPYC).", "r²SCAN+SOC single point with band energies (16 atoms, 3×3×3 k-mesh, with a search for the band edges over many further k-points): 15 s on 16 vCPUs (AMD EPYC).", "Together these used 8.4 vCPU-minutes."]}}